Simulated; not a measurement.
{"formula": "CuTaF6", "space_group": "I4/m", "property": "refractive index and optical absorption", "method": {"name": "r²SCAN by independent particles, moved to HSE06's gap, without excitons, local fields, phonons or spin–orbit coupling", "program": "dft", "known_error": "In our tests on 54 crystals with direct gaps over 1.2 eV, it missed the refractive index measured below the gap by 3% on average, while Abbe numbers were about a quarter too high, and absorption near the edge was often only half the measured."}, "notes": ["The onsets share the error of HSE06's gap. In our tests on nine compounds of Cu with an early transition metal, HSE06 was usually too wide, by 0.3 eV on average, and in two such oxides of Ag it was within 0.25.", "Coordinates of k are in the reciprocal axes of the conventional cell.", "The remaining notes are on the crystal's structure and ground state.", "r²SCAN puts Cu's and Ag's filled d levels too high, so such a compound's gap is typically 1 to 2 eV too narrow, and can close.", "With spin–orbit coupling a gap in r²SCAN is usually too narrow, so it needn't be nearer the real one than the gap without."], "caution": "Some of these results are doubtful; see the notes after them.", "structure": {"cell": {"a": 5.615, "c": 8.192}, "sites": [["Cu", "2a", 0, 0, 0], ["Ta", "2b", 0, 0, 0.5], ["F", "4e", 0, 0, 0.2666], ["F", "8h", 0.2072, 0.3252, 0]], "relaxed_in": "r²SCAN", "starting_structure": "a calculated one, made by putting other elements into a structure from the Materials Project or the Crystallography Open Database and relaxing it with the learned potential PET-OMat"}, "values": {"refractive_index_at_long_wavelengths": 1.68, "electronic_permittivity": 2.81, "refractive_index_at_589_nm": 1.82, "refractive_index_at_589_nm_by_polarisation": {"across c": 1.87, "along c": 1.72}, "birefringence_at_long_wavelengths": 0.07, "birefringence_at_589_nm": 0.151, "abbe_number": 3.7, "onset_of_direct_absorption_at_1_per_μm_eV": 2.87, "onset_above_band_gap_eV": 0.0, "onset_of_direct_absorption_at_10_per_μm_eV": 2.87, "direct_absorption_at_589_nm_per_μm": 0, "efficiency_of_an_ideal_solar_cell_0.5_μm_thick_by_direct_absorption_percent": 5.4}, "ground_state": {"method": "r²SCAN", "program": "dft", "energy_above_hull_meV_per_atom": 67, "magnetic_order": "none"}, "notes_on_the_results": {"notes": ["Every transition is moved up by 1.54 eV, which makes the least direct gap 2.87 eV, as in HSE06. That is also its band gap.", "The transition across r²SCAN's least direct gap, at the zone-boundary point k = (0.5, 0, 0.5), is weak: its Kane energy 2|p|²/m is 0.07 eV, as a mean over polarisations (0.10 across c and 0.00 along c). Several states lie at each end, and the Kane energy is summed over those at one end. No transition at that point up to 3.0 eV higher has a mean Kane energy of 1 eV. But absorption is strong just above that gap, so the transition across the least direct gap doesn't describe the edge.", "The polarisations' onsets lie close together: their spread, from where one reaches 1 per μm to where all do, is 0.05 eV.", "Up to 10 eV, the mean ε₂, smoothed by 0.1 eV, has 5 peaks, of which the lowest in energy and the most prominent are 4.0 at 3.0 eV, 6.9 at 3.5 eV, 1.1 at 7.5 eV and 7.0 at 9.5 eV.", "Sunlight (AM1.5G) offers 2.6 mA/cm² above the band gap of 2.87 eV, of which a film 500 nm thick on a mirror, with no reflection at its front, absorbs 2.3. With only the radiative loss of a perfect absorber with that gap, a film's efficiency would be 5.4%. That is as uncertain as the absorption near the edge.", "The shift exceeds the gap that it corrects, so the strength of the absorption near the edge is uncertain.", "Spin–orbit coupling, which is left out, narrows the least direct gap by 0.17 eV, and may move the onsets by as much. The Abbe number would be lower, with the edge so near to blue light.", "The remaining notes are on the crystal's structure and ground state.", "The crystal's relaxation began in space group C2/m with 8 atoms in the primitive cell, and ended within 0.03 Å of the higher symmetry of space group I4/m."]}, "run_times": {"this_property": ["HSE06 single point with band energies (8 atoms, 5×5×5 k-mesh, bands at 9 k-points): 15 s on 16 vCPUs (AMD EPYC).", "r²SCAN single point with independent-particle optics (8 atoms, 5×5×5 k-mesh, 70 bands, k·p interpolation between the k-points): 26 s on 4 vCPUs (Intel Xeon).", "r²SCAN single point with independent-particle optics (8 atoms, 5×5×5 k-mesh, 1 k-point for the optics, 17 empty bands): 10 s on 4 vCPUs (AMD EPYC).", "Together these used 6.4 vCPU-minutes."]}}